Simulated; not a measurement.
{"material": "amorphous In₃₄Sn₂₉Zn₂₉Zr₈ oxide", "nominal_atomic_percent": {"In": 13.39, "O": 60.63, "Sn": 11.42, "Zn": 11.42, "Zr": 3.15}, "how_its_cells_were_made": "The learned potential PET-MAD-S 1.6 cooled 6 melts of about 104 atoms (starting temperature 3100 to 3900 K) at 69 to 86 K/ps, with its pressure corrected to DFT's, to 45% of their starting temperature, and then to 300 K in a few ps. VASP, in r²SCAN+rVV10 without spin, then relaxed each glass's atoms and volume at 0 K. Springs kept the hot anions from pairing. So fast a quench leaves more disorder than a real glass has, and the composition may really crystallise or unmix.", "cell": "Number 6 of 6. One cell's values scatter about the glass's.", "atoms_in_the_cell": {"In": 14, "O": 63, "Sn": 12, "Zn": 12, "Zr": 3}, "structure": {"method": "A learned potential's quench, last relaxed in r²SCAN+rVV10 by our DFT code.", "cubic_cell_side_angstrom": 10.884, "positions_angstrom": {"In": [[8.43, 6.09, 5.3], [2.0, 7.75, 9.9], [3.82, 1.34, 10.42], [8.89, 4.65, 2.7], [9.74, 8.16, 1.9], [3.77, 1.94, 7.16], [6.82, 1.8, 8.24], [7.43, 10.32, 0.79], [10.78, 4.31, 6.61], [1.45, 2.66, 1.8], [9.0, 10.57, 8.83], [6.79, 8.01, 3.21], [4.92, 5.02, 9.25], [2.76, 7.08, 6.98]], "O": [[5.68, 6.37, 10.71], [7.8, 1.25, 1.87], [5.42, 1.49, 0.85], [4.59, 4.37, 3.45], [8.35, 0.78, 5.03], [0.11, 6.64, 9.89], [5.04, 7.08, 2.45], [5.01, 9.86, 6.33], [1.39, 5.69, 6.14], [7.63, 1.01, 10.03], [3.89, 6.47, 5.35], [3.87, 3.72, 5.82], [8.44, 5.85, 9.67], [5.99, 9.26, 10.29], [8.43, 2.88, 7.37], [10.15, 5.12, 4.65], [3.32, 8.78, 8.4], [10.87, 1.21, 1.77], [8.92, 9.87, 2.99], [9.38, 10.02, 0.1], [3.05, 5.99, 8.83], [7.32, 9.28, 4.95], [0.29, 4.02, 9.03], [1.18, 4.4, 0.68], [0.85, 7.78, 7.78], [0.08, 0.21, 4.33], [4.0, 4.25, 0.24], [10.3, 10.22, 7.06], [3.62, 10.22, 0.5], [9.13, 3.58, 0.71], [5.95, 4.97, 7.46], [3.19, 1.59, 2.39], [8.41, 6.73, 3.25], [5.93, 9.6, 2.13], [4.86, 0.74, 8.69], [8.65, 8.48, 8.99], [9.04, 7.91, 6.35], [1.87, 3.18, 3.85], [3.25, 9.54, 3.38], [0.69, 9.22, 1.55], [3.04, 2.95, 8.88], [2.0, 6.36, 3.42], [6.83, 4.23, 1.7], [1.75, 1.55, 10.75], [5.31, 0.85, 3.89], [3.0, 1.15, 5.35], [6.1, 7.77, 8.19], [10.71, 8.36, 4.12], [6.45, 6.85, 5.16], [2.91, 7.13, 0.71], [9.26, 5.52, 7.26], [5.8, 1.89, 6.34], [10.45, 1.03, 9.47], [7.8, 8.05, 1.01], [0.72, 2.5, 6.75], [1.01, 9.58, 9.65], [6.49, 3.46, 9.63], [9.38, 2.86, 3.72], [10.28, 6.07, 1.56], [2.19, 0.64, 7.96], [2.07, 8.99, 5.92], [7.2, 10.59, 7.57], [7.21, 4.32, 4.9]], "Sn": [[7.19, 7.51, 10.04], [9.36, 0.98, 3.09], [0.35, 10.78, 0.24], [9.89, 7.18, 8.22], [6.46, 0.16, 5.51], [5.42, 5.1, 5.5], [7.23, 2.6, 0.48], [5.21, 9.62, 8.4], [4.44, 0.01, 2.2], [10.18, 4.98, 10.65], [1.33, 9.78, 7.63], [1.03, 2.13, 8.76]], "Zn": [[2.27, 4.55, 9.93], [2.48, 4.89, 4.7], [6.92, 8.16, 6.54], [7.78, 4.53, 8.24], [1.23, 9.64, 3.37], [1.09, 1.68, 5.04], [4.51, 8.36, 0.74], [3.53, 7.54, 3.63], [1.45, 6.17, 1.63], [3.43, 10.12, 5.25], [0.47, 6.67, 4.63], [8.27, 2.77, 5.43]], "Zr": [[3.99, 2.48, 4.06], [9.49, 9.62, 5.19], [5.1, 5.2, 1.59]]}}, "density": {"method": "The volume that VASP's r²SCAN+rVV10 gave after the learned potential's quench.", "known_error": "It was 4% from the measured density (root mean square) in 45 oxide glasses and dense films.", "g_per_cm3": 6.57}, "thermal_conductivity": {"method": "Calculated by the harmonic theory of Allen and Feldman, in r²SCAN+rVV10 without spin, by our plane-wave PAW DFT code. That relaxed the cell's atoms again at its volume, to 0.003 eV/Å, and found its force constants by perturbation theory, at 500 eV and Γ. They were interpolated to 4×4×4 wavevectors, with the long-ranged forces of the Born charges. A mode's diffusivity sums its couplings to the others by the heat flux, and we gave that sum's delta function a Gaussian's standard deviation of 0.97 meV, which is four spacings of the lower half of the modes. The modes have Bose–Einstein statistics, and the structure is frozen at every temperature. Anharmonicity, the long free paths of sound waves, any electrons' heat and a film's interfaces are left out.", "known_error": "It usually reads low, and it failed its check on films. For about 55 bulk oxide glasses at room temperature, it gave a median 0.8 of the measured value, and 0.65 to 1.1 for eight in ten. About a quarter of those were measured as diffusivities, which we multiplied by our own heat capacities. For 19 oxide and nitride films the median was 0.8 too, but that range was 0.5 to 1.6, and it predicted the changes between one laboratory's films no better than assuming none. In–Zn and In–Ga–Zn oxides read 0.45 to 0.75, and no oxide of Hf or Zr could be checked. Other temperatures are nearly unchecked, and the cold values can be much lower still, as Si₃N₄'s was at 100 K.", "at_300_k_w_per_m_k": 0.85, "along_x_y_and_z_at_300_k_w_per_m_k": [0.819, 0.878, 0.852], "by_temperature_w_per_m_k": {"100 K": 0.457, "150 K": 0.615, "200 K": 0.724, "250 K": 0.798, "300 K": 0.85, "400 K": 0.912, "500 K": 0.945, "600 K": 0.964}}, "dielectric_response": {"method": "Perturbation theory in r²SCAN+rVV10 by our DFT code, on a shifted 2×2×2 mesh, with the ions' part from the harmonic modes at Γ. One soft mode can dominate that part in a cell.", "known_error": "These weren't themselves checked against measurements. In 356 oxide cells both constants were a median 2% above those of a method in VASP, whose static constant erred by about 25% against measured oxides. That one was 1.6 to 1.8 times too high for five of nine films with much La or Zr, and only 0.4 to 0.6 of the four highest measured constants, those of Nb₂O₅, SrTa₂O₆, LaLuO₃ and a bismuth borate.", "electronic_dielectric_constant": 4.46, "static_dielectric_constant": 16.0, "mean_born_charges_e": {"In": 3.36, "O": -2.18, "Sn": 4.12, "Zn": 2.2, "Zr": 4.91}}, "run_times": ["r²SCAN+rVV10 relaxation, perturbation theory with a field and Allen–Feldman sums in our DFT code (104 atoms): 686 s on 16 vCPUs (AMD EPYC)."]}